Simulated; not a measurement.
{"reaction": "[Ni(H₂O)₆]²⁺ + C₆H₆NO₆³⁻ ⇌ [Ni(C₆H₆NO₆)(H₂O)₂]⁻ + 4 H₂O", "what": "Binding of C₆H₆NO₆³⁻, to give Ni(II) with 1 × nitrilotriacetate, at a net charge of −1", "ligand": {"name": "nitrilotriacetate", "as_a_neutral_molecule": "C₆H₉NO₆", "SMILES_without_its_movable_protons,_and_with_its_donors_numbered": "[N:1](CC([O-:4])=[O:5])(CC([O-:6])=[O:7])CC([O-:2])=[O:3]"}, "about": "An equilibrium in water at 25 °C and infinite dilution, of the sort that decides what wet etches, cleans and polishes dissolve and keep in solution. A complex here has one central atom, and is given in its lowest form found, with whatever number of bound waters that has. Ions and ligands are crossed to fill series, so many of these species would really precipitate, polymerise or react further, or form too slowly to be seen, and none of that is considered.", "series": ["Binding of C₆H₆NO₆³⁻, to give M(II) with 1 × nitrilotriacetate, at a net charge of −1", "Binding of L, with a charge of −3, to give Ni(II) with 1 × L, at a net charge of −1", "Binding of C₆H₆NO₆³⁻, to give Ni(II) with n × nitrilotriacetate, at a net charge of +2 − 3n"], "method": {"solvent": "There are two models of the water, both inside a continuum. The fuller one gives each solute 12 explicit outer waters, beyond any that are bound to its centre. The other has no outer waters. The continuum has no hydrogen bonds, and hydrates small or highly charged ions too weakly, so without outer waters a reaction that neutralises charge is often too favourable by many powers of ten.", "structures": "The learned potential OrbMol-v2, with a cheap continuum and corrections from DFT, searched the number of bound waters, the donors, the protons' places, the shape and the conformation. The lowest forms were then relaxed in B3LYP-D4 by PySCF, in C-PCM water with SMD's radii, with def2-SVP on H to F, def2-TZVP on heavier atoms (less the main groups' f functions), and diffuse functions on N, chalcogens and halogens. They were ranked by their free energy in ωB97M-V, the main method, less 8 kJ/mol for each bound water, which is our estimate of its gain from outer waters. The lowest was given outer waters, as were any close second and any likely form with one or two more bound waters, which may last only among outer ones. The lowest of those was then taken, by that method and the potential's vibrations, or by DFT's own where those were in doubt. It's used in every method. The model with no outer waters uses the form from which that cluster was begun, which needn't be its own lowest. Except under its clusters, a species is described below as it is with no outer waters.", "outer_waters": "The learned potential searched about 250 arrangements of the outer waters on that form, and B3LYP-D4 relaxed the whole of the likeliest cluster in which the solute keeps its protons and ligands. Its vibrations are from one-sided differences of DFT's forces, less the potential's estimate of their anharmonic error. A solute X has the chemical potential of X(H₂O)₁₂, less that of (H₂O)₁₂ at a twelfth of the liquid's concentration. One minimum so stands for the liquid's many arrangements. Bound waters may come off as it relaxes, which leaves more than 12 outer ones, and those further ones are subtracted at water's own chemical potential. The solute's conformation isn't searched again among the waters, so it may keep an inner hydrogen bond that they would really open. A free ligand, or an ion with only water's ligands, usually has the mean of two or three independent searches. Any CCSD(T) value with outer waters is ωB97M-V's, plus what CCSD(T) changes in the reaction without them, in which each proton is for this counted as H₃O⁺ less H₂O. There is none if a species has another form among the waters.", "free_energies": "All methods share the terms for nuclear motion: a rigid rotor with B3LYP-D4's unscaled harmonic vibrations, from differences of its forces, with Grimme's free-rotor entropy for modes under about 100 cm⁻¹. Small imaginary wavenumbers, which waters' nearly free turns often give, count as real. The terms include the spin's multiplicity and the symmetry number, which for a complex and its clusters is that of its donors on the nearest ideal polyhedron, halved if it's chiral and its ligand isn't. A linear complex has the whole molecule's, if that is larger. Other forms, conformers and orbital degeneracy aren't counted. Solutes are at 1 mol/L, and water is the pure liquid.", "stand_ins": "So it searched again, with a closed-shell element standing in for the centre, for the forms and outer waters of [Ni(C₆H₆NO₆)(H₂O)₂]⁻. DFT relaxed both results with the real element, and the second was taken if it was clearly lower or a new form.", "energies": "Final energies are single points by PySCF, in the def2-TZVPD basis with density fitting, in SMD's continuum of water at 25 °C, with SMD18's radii for Br and I and at least 2 Å for each metal. Elements past Kr have def2's scalar-relativistic core potentials, and there is no other relativity, no spin–orbit coupling and no counterpoise correction. The second continuum is C-PCM, with 1.2 times the van der Waals radii (1.32 Å for H, and at least 2.4 Å for metals) and no surface tensions. The values in a vacuum are on the same structures. There most ions with two or more negative charges don't bind their last electrons, which only the basis holds in. Open shells are unrestricted. Several fillings of the centre's open shell were tried where its levels lie close. ", "water": "With outer waters, a water molecule's chemical potential is the step from (H₂O)₁₂ to (H₂O)₁₃, by the means of about 16 searches of each. Without them, it's that of one molecule in the continuum, at 55.34 mol/L.", "properties": "Charges, spins and Wiberg's bond orders are of ωB97M-V's orbitals in SMD, in intrinsic atomic orbitals that are built on the free atoms' Hartree–Fock orbitals. The frontier levels are that calculation's too, where the lowest empty one is often a diffuse state, and the dipole is about the centre of mass.", "tests": "Of 464 species that were searched again with twice the starts, 13 came out over 14 kJ/mol lower with outer waters, which is 2.5 powers of ten in a constant, and 13 as much higher. The largest fall was 25 kJ/mol. Of 925 searches of outer waters on ions that had several, 1 ended over 25 kJ/mol above their middle one, or the lower of two. Such a stray is left out, but wouldn't be noticed in a complex with a ligand, which nearly always has only one. In 189 reactions with no outer waters, ωB97M-V/def2-QZVPPD was 2.9 kJ/mol from the main method on average (4.2% of their free energies' mean size). In 189 reactions with no outer waters, ωB97M-V by Psi4 was 0.9 kJ/mol from the main method on average (1.3% of their free energies' mean size).", "runs": "The runs below include those on rival forms, whose warnings needn't apply to the forms that are used."}, "results": [{"model": "with 12 outer waters", "equation": "[Ni(H₂O)₆]²⁺ + C₆H₆NO₆³⁻ ⇌ [Ni(C₆H₆NO₆)(H₂O)₂]⁻ + 4 H₂O", "known_error": "Against 553 binding constants that were measured, or follow from measured constants, ωB97M-V's values with 12 outer waters were 2.5 powers of ten off on average (50% of their mean size), with a mean error of +1.8. The other methods' average misses were: PBE0-D3(BJ) 3.3, r²SCAN-D4 2.9, CCSD(T) 2.5 (on 131). Between like-charged cases that differ only in the ion or the ligand, the 2741 changes were off by 67% of their measured mean size, and 92% of the 1754 of a power of ten or more had the right sign. Within one oxidation state, the 2708 changes were off by 67% of their measured mean size, and 92% of the 1736 of a power of ten or more had the right sign. The check of ωB97M-V, whose marks were 2 powers of ten, 50% and 85%, was missed. For the 80 with a ligand that we class, like this one, as binding by three or more donors, the mean error was +6.2, with a standard deviation of 4.0. For the 16 with this case's charges, the mean error was +4.6, with a standard deviation of 1.6. For the 43 with this ion, the mean error was +3.4, with a standard deviation of 2.5. For the 9 with this ligand, the mean error was +6.3, with a standard deviation of 2.3.", "scatter": "Independent searches of one solute's outer waters scatter by about 6 kJ/mol, which here is a standard deviation of about 1.3 in the value.", "log₁₀ K of binding": {"ωB97M-V": 19.9, "PBE0-D3(BJ)": 22.1, "r²SCAN-D4": 21.9}, "agreement": "The 3 methods agree in sign, and span 2.2, or 11% of ωB97M-V's value. They share the structures and the model of the water, whose errors aren't in that spread."}, {"model": "with no outer waters", "equation": "[Ni(H₂O)₆]²⁺ + C₆H₆NO₆³⁻ ⇌ [Ni(C₆H₆NO₆)(H₂O)₂]⁻ + 4 H₂O", "known_error": "Against 553 binding constants that were measured, or follow from measured constants, ωB97M-V's values with no outer waters were 9.3 powers of ten off on average (185% of their mean size), with a mean error of +9.3. The other methods' average misses were: PBE0-D3(BJ) 10.0, r²SCAN-D4 10.1, LC-ωPBE-D3(BJ) 10.4, CCSD(T) 9.1 (on 188). Between like-charged cases that differ only in the ion or the ligand, the 2741 changes were off by 121% of their measured mean size, and 93% of the 1754 of a power of ten or more had the right sign. Within one oxidation state, the 2708 changes were off by 120% of their measured mean size, and 93% of the 1736 of a power of ten or more had the right sign. The check of ωB97M-V, whose marks were 2 powers of ten, 50% and 85%, was missed. For the 80 with a ligand that we class, like this one, as binding by three or more donors, the mean error was +16.8, with a standard deviation of 9.9. For the 16 with this case's charges, the mean error was +13.9, with a standard deviation of 3.7. For the 43 with this ion, the mean error was +9.3, with a standard deviation of 5.4. For the 9 with this ligand, the mean error was +24.1, with a standard deviation of 7.1.", "log₁₀ K of binding": {"ωB97M-V": 32.1, "PBE0-D3(BJ)": 32.6, "r²SCAN-D4": 32.7, "LC-ωPBE-D3(BJ)": 34.9}, "agreement": "The 4 methods agree in sign, and span 2.8, or 9% of ωB97M-V's value. They share the structures and the model of the water, whose errors aren't in that spread.", "in_another_continuum": {"ωB97M-V in C-PCM": 42.0}}], "free_energy's_parts_kJ_per_mol": {"ωB97M-V energy in a vacuum": -2148.5, "ωB97M-V SMD solvation": 2033.0, "B3LYP-D4 nuclear motion, with spin and symmetry": -67.7, "total with no outer waters": -183.2, "ωB97M-V change to the model with outer waters": 69.6, "total with 12 outer waters": -113.6}, "species": [{"species": "[Ni(H₂O)₆]²⁺", "spin": "triplet", "spins_tried": ["triplet"], "ωB97M-V_⟨S²⟩": 2.003, "coordination_number": 6, "shape": "octahedral", "bonds_to_the_centre": [{"donor": "H₂O", "B3LYP-D4_lengths_Å": [2.083, 2.084, 2.085, 2.086, 2.086, 2.088], "ωB97M-V_bond_orders": [0.17, 0.17, 0.17, 0.17, 0.17, 0.16]}], "ωB97M-V_charges_e": {"Ni": 1.42, "H₂O, on average": 0.1}, "ωB97M-V_spin_on_the_centre": 1.78, "most_positive_proton": {"on": "O", "ωB97M-V_charge_e": 0.436, "B3LYP-D4_bond_length_Å": 0.972}, "ωB97M-V_levels_eV": {"highest filled": -11.33, "lowest empty": 0.349}, "ωB97M-V_dipole_D": 3.65, "ωB97M-V_SMD_solvation_energy_kJ_per_mol": -916.6, "B3LYP-D4_zero_point_energy_kJ_per_mol": 390.5, "B3LYP-D4_symmetric_stretch_of_the_bonds_to_the_centre_cm⁻¹": 361, "symmetry_number": 24, "searched": {"relaxations by the learned potential": 264, "constitutions ranked by DFT": 7, "forms that DFT began to relax": 5}, "its_clusters_with_outer_waters": [{"hydrogen_bonds_given_to_the_outer_waters": 12, "hydrogen_bonds_taken_from_them": 6, "ωB97M-V_charge_on_them_e": 0.51, "B3LYP-D4_bonds_to_the_centre_Å": {"H₂O": [2.1, 2.103, 2.104, 2.112, 2.113, 2.114]}, "ωB97M-V_chemical_potential_less_that_with_no_outer_waters_kJ_per_mol": -19.2}, {"hydrogen_bonds_given_to_the_outer_waters": 12, "hydrogen_bonds_taken_from_them": 5, "ωB97M-V_charge_on_them_e": 0.55, "B3LYP-D4_bonds_to_the_centre_Å": {"H₂O": [2.098, 2.099, 2.101, 2.102, 2.119, 2.124]}, "ωB97M-V_chemical_potential_less_that_with_no_outer_waters_kJ_per_mol": -19.9}, {"hydrogen_bonds_given_to_the_outer_waters": 12, "hydrogen_bonds_taken_from_them": 5, "ωB97M-V_charge_on_them_e": 0.56, "B3LYP-D4_bonds_to_the_centre_Å": {"H₂O": [2.079, 2.094, 2.108, 2.108, 2.121, 2.14]}, "ωB97M-V_chemical_potential_less_that_with_no_outer_waters_kJ_per_mol": -19.3}]}, {"species": "C₆H₆NO₆³⁻", "spin": "singlet", "ωB97M-V_most_negative_donor's_charge_e": -0.8, "ωB97M-V_levels_eV": {"highest filled": -8.394, "lowest empty": 1.098}, "ωB97M-V_dipole_D": 8.41, "ωB97M-V_SMD_solvation_energy_kJ_per_mol": -1629.6, "B3LYP-D4_zero_point_energy_kJ_per_mol": 333.8, "symmetry_number": 3, "searched": {"relaxations by the learned potential": 264, "constitutions ranked by DFT": 1, "forms that DFT began to relax": 5}, "its_clusters_with_outer_waters": [{"hydrogen_bonds_given_to_the_outer_waters": 0, "hydrogen_bonds_taken_from_them": 13, "ωB97M-V_charge_on_them_e": -0.99, "ωB97M-V_chemical_potential_less_that_with_no_outer_waters_kJ_per_mol": -47.3}, {"hydrogen_bonds_given_to_the_outer_waters": 0, "hydrogen_bonds_taken_from_them": 12, "ωB97M-V_charge_on_them_e": -0.97, "ωB97M-V_chemical_potential_less_that_with_no_outer_waters_kJ_per_mol": -48.7}, {"hydrogen_bonds_given_to_the_outer_waters": 0, "hydrogen_bonds_taken_from_them": 12, "ωB97M-V_charge_on_them_e": -0.95, "ωB97M-V_chemical_potential_less_that_with_no_outer_waters_kJ_per_mol": -50.7}]}, {"species": "[Ni(C₆H₆NO₆)(H₂O)₂]⁻", "spin": "triplet", "spins_tried": ["triplet"], "ωB97M-V_⟨S²⟩": 2.004, "coordination_number": 6, "shape": "octahedral", "opposite_each_other": ["H₂O and amine N of C₆H₆NO₆", "H₂O and carboxyl O of C₆H₆NO₆", "carboxyl O of C₆H₆NO₆ and carboxyl O of C₆H₆NO₆"], "bonds_to_the_centre": [{"donor": "carboxyl O of C₆H₆NO₆", "B3LYP-D4_lengths_Å": [2.033, 2.068, 2.068], "ωB97M-V_bond_orders": [0.2, 0.18, 0.18]}, {"donor": "amine N of C₆H₆NO₆", "B3LYP-D4_lengths_Å": [2.091], "ωB97M-V_bond_orders": [0.19]}, {"donor": "H₂O", "B3LYP-D4_lengths_Å": [2.108, 2.142], "ωB97M-V_bond_orders": [0.15, 0.14]}], "ωB97M-V_charges_e": {"Ni": 1.35, "C₆H₆NO₆": -2.52, "H₂O, on average": 0.08}, "ωB97M-V_spin_on_the_centre": 1.74, "most_positive_proton": {"on": "O", "ωB97M-V_charge_e": 0.432, "B3LYP-D4_bond_length_Å": 0.971}, "ωB97M-V_levels_eV": {"highest filled": -9.097, "lowest empty": 0.709}, "ωB97M-V_dipole_D": 13.53, "ωB97M-V_SMD_solvation_energy_kJ_per_mol": -390.0, "B3LYP-D4_zero_point_energy_kJ_per_mol": 474.7, "symmetry_number": 1, "searched": {"relaxations by the learned potential": 616, "constitutions ranked by DFT": 64, "forms that DFT began to relax": 18}, "other_forms": [{"form": "[Ni(C₆H₆NO₆)(H₂O)₃]⁻", "spin": "triplet", "shape": "octahedral", "donors": {"amine N of C₆H₆NO₆": 1, "carboxyl O of C₆H₆NO₆": 2, "H₂O": 3}, "free_energy_above_it_with_no_outer_waters_kJ_per_mol": {"ωB97M-V": 26.3, "PBE0-D3(BJ)": 25.2, "r²SCAN-D4": 21.1, "LC-ωPBE-D3(BJ)": 31.2}}, {"form": "[Ni(C₆H₆NO₆)(H₂O)]⁻", "spin": "triplet", "shape": "square pyramidal", "donors": {"amine N of C₆H₆NO₆": 1, "carboxyl O of C₆H₆NO₆": 3, "H₂O": 1}, "free_energy_above_it_with_no_outer_waters_kJ_per_mol": {"ωB97M-V": 20.9, "PBE0-D3(BJ)": 12.9, "r²SCAN-D4": 20.3, "LC-ωPBE-D3(BJ)": 13.4}}], "B3LYP-D4_harmonic_wavenumbers_cm⁻¹": "18 64 74 87 92 97 103 133 141 156 164 190 193 238 256 257 288 320 321 334 338 389 399 423 436 518 521 528 552 566 576 623 638 728 740 745 915 916 946 966 972 987 1021 1140 1143 1234 1296 1303 1331 1344 1354 1396 1398 1412 1428 1436 1460 1572 1579 1608 1611 1624 3057 3061 3067 3119 3123 3125 3753 3756 3827 3834", "B3LYP-D4_atoms_Å": "Ni 0.000 0.000 0.000; N 1.276 -0.117 1.652; C 2.511 -0.790 1.182; C 2.509 -1.233 -0.285; O 1.489 -0.958 -0.998; O 3.520 -1.835 -0.701; C 0.534 -0.922 2.639; C -0.346 -1.994 1.975; O -0.728 -1.774 0.776; O -0.678 -2.987 2.651; C 1.509 1.285 2.041; C 1.525 2.232 0.830; O 0.898 1.850 -0.216; O 2.099 3.332 0.949; H 3.374 -0.120 1.313; H 2.711 -1.682 1.795; H -0.155 -0.264 3.188; H 1.205 -1.392 3.374; H 2.440 1.403 2.618; H 0.678 1.620 2.678; O -1.591 0.999 1.030; O -1.186 0.014 -1.743; H -0.663 -0.107 -2.552; H -1.805 1.867 0.654; H -2.423 0.501 1.016; H -1.678 0.840 -1.880", "its_clusters_with_outer_waters": [{"hydrogen_bonds_given_to_the_outer_waters": 4, "hydrogen_bonds_taken_from_them": 9, "ωB97M-V_charge_on_them_e": -0.3, "B3LYP-D4_bonds_to_the_centre_Å": {"carboxyl O of C₆H₆NO₆": [2.045, 2.071, 2.091], "amine N of C₆H₆NO₆": [2.116], "H₂O": [2.095, 2.096]}, "ωB97M-V_chemical_potential_less_that_with_no_outer_waters_kJ_per_mol": -34.9}], "the_first_cluster's_B3LYP-D4_atoms_Å": "Ni 0.000 0.000 0.000; N 1.140 -0.323 1.753; C 2.451 -0.873 1.333; C 2.518 -1.298 -0.130; O 1.608 -0.878 -0.908; O 3.477 -2.010 -0.508; C 0.357 -1.293 2.538; C -0.373 -2.300 1.645; O -0.709 -1.908 0.477; O -0.648 -3.428 2.107; C 1.260 1.015 2.355; C 1.359 2.117 1.293; O 0.943 1.840 0.119; O 1.785 3.238 1.642; H 3.230 -0.105 1.456; H 2.740 -1.721 1.970; H -0.430 -0.756 3.087; H 0.979 -1.826 3.273; H 2.116 1.088 3.044; H 0.349 1.232 2.932; O -1.657 0.836 0.974; O -0.965 0.130 -1.854; H -0.282 0.018 -2.556; H -1.845 1.772 0.692; H -2.446 0.299 0.743; H -1.340 1.024 -2.039; O -3.415 -1.219 0.266; H -3.700 -1.158 -0.659; H -2.547 -1.673 0.230; O 1.161 2.725 -2.481; H 1.310 1.866 -2.926; H 1.180 2.505 -1.520; O -0.006 5.106 0.734; H 0.278 5.490 -0.109; H 0.725 4.494 0.994; O -2.119 3.369 0.154; H -1.387 3.983 0.400; H -2.001 3.234 -0.814; O -1.553 2.746 -2.469; H -0.574 2.863 -2.593; H -1.973 3.019 -3.298; O 2.331 -3.608 -2.575; H 2.812 -3.047 -1.929; H 1.414 -3.670 -2.208; O 1.331 0.017 -3.419; H 1.528 -0.687 -4.081; H 1.645 -0.367 -2.567; O 1.931 -2.237 -4.905; H 2.127 -2.758 -4.082; H 2.766 -2.219 -5.397; O 5.306 -3.019 1.279; H 5.995 -3.424 0.732; H 4.656 -2.652 0.632; O -0.255 -3.715 -1.620; H -0.391 -2.985 -0.978; H -0.457 -4.506 -1.072; O 0.199 -4.280 4.589; H -0.309 -5.089 4.747; H -0.107 -3.962 3.706; O -0.963 -5.555 0.372; H -0.281 -6.189 0.641; H -0.886 -4.811 1.017"}], "run_times": ["a search by a learned potential (OrbMol-v2, with a cheap continuum), with single points by B3LYP-D4 in C-PCM water in PySCF, 2 runs (3 to 19 atoms): 18 to 114 s each on 8 vCPUs (AMD EPYC, Intel Xeon).", "relaxation of the likeliest forms by B3LYP-D4 in C-PCM water, in PySCF, 2 runs (19 atoms): 450 to 481 s each on 8 vCPUs (AMD EPYC).", "a search by a learned potential (OrbMol-v2, with a cheap continuum), with single points and forces by B3LYP-D4 in C-PCM water in PySCF (19 atoms): 189 s on 8 vCPUs (AMD EPYC).", "relaxation of the likeliest forms by B3LYP-D4 in C-PCM water, in PySCF (3 atoms): 17 s on 4 vCPUs (AMD EPYC).", "vibrations by B3LYP-D4 in C-PCM water, in PySCF (3 atoms): 5 s on 4 vCPUs (AMD EPYC).", "def2-TZVPD single points in PySCF, in four functionals in SMD water, and in ωB97M-V also in C-PCM and a vacuum, 9 runs (3 to 19 atoms): 11 to 880 s each on 4 vCPUs (AMD EPYC).", "vibrations by B3LYP-D4 in C-PCM water, in PySCF, 3 runs (19 to 23 atoms): 258 to 890 s each on 16 vCPUs (AMD EPYC).", "a search of outer waters by a learned potential (OrbMol-v2, with a cheap continuum), 7 runs (55 to 62 atoms): 633 to 1,796 s each on 32 vCPUs (AMD EPYC, Intel Xeon).", "relaxation with outer waters by B3LYP-D4 in C-PCM water, in PySCF, 6 runs (55 atoms): 886 to 1,260 s each on 16 vCPUs (AMD EPYC, Intel Xeon).", "vibrations with outer waters by B3LYP-D4 in C-PCM water, in PySCF, 21 runs (55 to 62 atoms): 1,627 to 4,525 s each on 32 vCPUs (AMD EPYC, Intel Xeon).", "def2-TZVPD single points in PySCF, in three functionals in SMD water, 3 runs (55 atoms): 1,381 to 1,486 s each on 16 vCPUs (AMD EPYC, Intel Xeon).", "a search by a learned potential (OrbMol-v2, with a cheap continuum), with single points by B3LYP-D4 in C-PCM water in PySCF (19 atoms): 186 s on 16 vCPUs (AMD EPYC).", "def2-TZVPD single points in PySCF, in three functionals in SMD water, 4 runs (55 to 62 atoms): 986 to 2,432 s each on 32 vCPUs (AMD EPYC, Intel Xeon).", "a search by a learned potential (OrbMol-v2, with a cheap continuum), with single points and forces by B3LYP-D4 in C-PCM water in PySCF (35 atoms): 3,620 s on 16 vCPUs (AMD EPYC).", "relaxation of the likeliest forms by B3LYP-D4 in C-PCM water, in PySCF, 2 runs (29 atoms): 2,015 to 2,149 s each on 16 vCPUs (AMD EPYC, Intel Xeon).", "a search by a learned potential (OrbMol-v2, with a cheap continuum and a closed-shell stand-in for the centre), with single points and forces by B3LYP-D4 in C-PCM water in PySCF (35 atoms): 2,561 s on 16 vCPUs (AMD EPYC).", "def2-TZVPD single points in PySCF, in four functionals in SMD water, and in ωB97M-V also in C-PCM and a vacuum, 4 runs (23 to 29 atoms): 820 to 1,242 s each on 8 vCPUs (AMD EPYC, Intel Xeon).", "vibrations by B3LYP-D4 in C-PCM water, in PySCF, 2 runs (26 to 29 atoms): 731 to 1,245 s each on 32 vCPUs (AMD EPYC).", "relaxation with outer waters by B3LYP-D4 in C-PCM water, in PySCF, 2 runs (62 atoms): 2,239 to 2,714 s each on 32 vCPUs (AMD EPYC, Intel Xeon).", "a search of outer waters by a learned potential (OrbMol-v2, with a cheap continuum), with a closed-shell stand-in for the centre (62 atoms): 1,199 s on 32 vCPUs (Intel Xeon)."]}